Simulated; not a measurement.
{"formula": "Ga2TeSe2", "space_group": "I4_1md", "property": "point defect", "of": {"defect": "N on Te's site"}, "method": {"name": "r²SCAN+rVV10 supercell at one k-point, searched from several starting structures in PBEsol, corrected for its size, and set against HSE06's band edges", "program": "VASP 6.6.1, with our DFT code for the band edges and the permittivity, and pydefect 0.10.1 for the correction", "known_error": "Twenty-four acceptors' levels were 0.26 eV from measured ones on average, and mostly too deep; formation energies were 0.5 eV off for Schottky and Frenkel pairs, nearly all in halides, and a like calculation of neutral oxygen vacancies was 0.8 eV off."}, "notes": ["Charges from +1 to −1 were calculated, in a supercell of 50 atoms whose images lie 10.7 Å apart. There, at one mean-value k-point, away from Γ, VASP relaxed eight defect structures with PBEsol, and then, with r²SCAN+rVV10, the best at each charge that the defect held. A relaxation stops, often at its first step in the second functional, once it is predicted to gain under 4 meV more in the first or 8 meV in the second, and that gain is counted. One that runs out of steps may have up to 50 meV left. The size correction (after Kumagai and Oba) uses a static permittivity of 7.8 to 9.5 by axis.", "N₂ is taken as no richer than at 1000 K and 1 bar, and all else is at 0 K.", "The remaining notes are on the crystal's structure and ground state.", "The gap in r²SCAN+rVV10 is typically 20 to 30% too narrow, by our tests.", "With spin–orbit coupling a gap in r²SCAN+rVV10 is usually too narrow, so it needn't be nearer the real one than the gap without."], "caution": "Some of these results are doubtful; see the notes after them.", "structure": {"cell": {"a": 7.279, "c": 10.672}, "sites": [["Ga", "8b", 0, 0.2252, 0], ["Te", "4a", 0, 0, 0.5994], ["Se", "8b", 0, 0.2497, 0.2256]], "relaxed_in": "r²SCAN+rVV10", "starting_structure": "a calculated one from the Materials Project"}, "values": {"host_band_gap_eV": 2.52, "stable_charges": [0, -1], "transition_levels": [{"charges": "0/-1", "above_valence_band_eV": 0.84, "below_conduction_band_eV": 1.69}], "formation_energy_with_fermi_level_at_valence_band_top_eV": {"+1": 4.57, "0": 3.68, "-1": 4.51}, "formation_energy_with_fermi_level_in_mid_gap_eV": 3.25, "growth_for_these_energies": {"favours_the_defect": "most", "chemical_potentials_from_elements_at_0_K_eV": {"N": -1.03, "Te": -0.29}, "in_equilibrium_with": ["N₂ gas at 1000 K and 1 bar", "solid GaSe from the Materials Project"]}, "unpaired_electrons": {"0": 1, "-1": 0}, "capture_of_a_carrier": {"charge_before": 0, "captures": "electron", "zero_phonon_line_eV": 1.69, "relaxation_energy_eV": 0.37, "mean_phonon_energy_meV": 39, "huang_rhys_factor": 9.5, "classical_barrier_to_nonradiative_capture_eV": 1.16, "emission_peak_if_radiative_eV": 1.31, "emission_width_at_300_K_eV": 0.36}}, "ground_state": {"method": "r²SCAN+rVV10", "program": "our DFT code", "energy_above_hull_meV_per_atom": 0, "magnetic_order": "none"}, "notes_on_the_results": {"notes": ["Aligned by the mean electrostatic potential, HSE06's valence-band top lies 0.24 eV below r²SCAN+rVV10's, and its conduction-band bottom 0.27 eV above r²SCAN+rVV10's, whose gap is 2.01 eV with the supercell's settings. These values leave out spin–orbit coupling, which narrows the ground state's gap by 0.17 eV. Unless it is said below, a deep level stays put while those edges move, so its depth changes by that edge's shift.", "At a charge of −1, it has 2 Ga at 1.82 Å, where Te had 2 Ga at 2.57 Å, and lies 0.7 Å off the site. At a charge of 0, with one unpaired electron and 80% of the atoms' spin on one N, it has 2 Ga at 1.89 Å, where Te had 2 Ga at 2.57 Å, and lies 0.8 Å off the site.", "At a charge of 0 the defect can capture an electron from the conduction-band bottom, which frees 1.69 eV. The atoms then move, by 1.9 amu^½ Å in mass-weighted distance, and give 0.37 eV to phonons, so the emission peaks at 1.31 eV. Of that relaxation, 0.08 eV is the correction for the cell's size, mostly for the ions' polarisation beyond it. The motion and its forces are only those within the cell. By the forces that set off that motion, the phonons' mean energy is 39 meV, and so the Huang–Rhys factor is 9.5. That makes the band 0.29 eV wide at half its height in the cold, and 0.36 eV at 300 K. The two states' parabolas cross 1.2 eV up, which is the classical barrier to capture without light. Any error in HSE06's gap passes into these energies. Stiff modes rule the phonons' mean energy, so the Huang–Rhys factor is a lower bound. In our tests in GaN, this method's emission peaks were 0.15 to 0.9 eV too low.", "At a charge of +1, where it isn't stable, the last carriers may be the band's own, which only so small a cell holds near the defect. Only the nearest neighbours are listed, so longer bonds may be left out. HSE06 often makes so wide a gap too narrow, by a few tenths of an eV or, in the widest, by over 2 eV, so levels may lie further from one edge or both than is given, and one just inside the true gap may be missed. The edges' error also passes into the formation energies of charged states, and of those with a shallow or localised carrier."]}, "run_times": {"this_property": ["Our DFT code, r²SCAN single point, 2 runs (10 atoms): 11 s (75 k-points) and 16 s (5×5×5 k-mesh) on 4 vCPUs (Intel Xeon 6975P-C).", "Our DFT code, r²SCAN single point with band energies, 3 runs (10 atoms, 75 k-points): from 13 s (bands at 4 k-points) to 23 s (bands at 43 k-points) on 4 vCPUs, summing to 56 s.", "Our DFT code, HSE06 single point with band energies (10 atoms, 75 k-points, bands at 1 k-point): 83 s on 16 vCPUs (AMD EPYC).", "Our DFT code, r²SCAN DFPT Γ-point phonons, permittivity and Born charges with their ground state (10 atoms, 75 k-points, further k-points of its own for the field's response): 49 s on 16 vCPUs (AMD EPYC).", "pydefect, finite-size charge corrections, 10 runs: 2 to 3 s each on 4 vCPUs (AMD EPYC), summing to 26 s.", "Its runs, timed or not, include those on the perfect crystal, and any on an element, but not those behind its hull of competing phases."]}}